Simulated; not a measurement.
{"property": "segregation of a dopant, solute or vacancy to a planar fault", "host": "Ag", "host_structure": "fcc", "fault": "intrinsic stacking fault on (1 1 1)", "guest": "Ta on a site of Ag", "series": ["Guests on sites of Ag at the intrinsic stacking fault on (1 1 1) in fcc Ag"], "definition": "A segregation energy is that of the cell with the guest at a site, less that with it at the reference, 13.0 Å from the fault's middle. A negative one means that the fault binds the guest.", "method": "r²SCAN, with plane waves and PAW, in a fixed periodic cell of 132 sites, in which the faults lie 26 Å apart and the guest 10.1 Å from its images. The learned potential PET-MAD, which knows no charge, relaxed 15 starts, with the guest or its neighbours pushed off each site. r²SCAN relaxed every atom, from each ideal site, keeping each start's symmetry. The plane waves faded out smoothly about a cutoff of 420 eV, with Gaussian smearing of 0.2 eV, and energies are taken to zero width. It was relaxed on 4×4×1 k-points, and its energy is on 6×6×2. The DFT code's search for lower electronic states ran on each final structure, on the coarser mesh, and included magnetic ones. PBEsol and RPBE repeated the main sites as single points on r²SCAN's structures, at 330 and 330 eV. The structures were scaled by 0.988 for PBEsol and 1.026 for RPBE, which brings the pure host to that functional's own volume. There is no spin–orbit coupling, and no vibration or temperature. Neighbours are listed out to 3.54 Å, or to 1.22 times the nearest one's distance if that is more.", "known_errors": "No segregation energy has been checked directly. The changes that they imply in an intrinsic fault's energy missed their check against four measured alloys of Cu and Ag, with 5 to 10% of solute: all fell, as measured, but the median error was 75% (8 mJ/m²), and the three of Cu fell too far. Wider or longer cells, or denser k-meshes, moved the energies of ten substitutional solutes in nonmagnetic elemental metals by 0.005 eV (5%) on average, and at most by 0.02. Larger cells weren't tried in compounds. A search with three times the starts and no symmetry changed one of 13 cases drawn at random, none of them an interstitial, by over 0.01 eV. That was Ni in TiN, by 0.06, which can leave its site in several directions. A metal's expansion is an estimate, corrected by the finer mesh's stress and a guessed stiffness, and can differ by 0.05 Å from its relaxed structure's.", "segregation_energy_on_the_site_nearest_the_fault's_middle_eV": {"r2SCAN": 0.069, "PBEsol": 0.066, "RPBE": 0.051}, "agreement": "The methods agree on the sign. They span 0.018, or 29% of their mean size.", "lowest_site_near_the_fault": {"height_ang": -5.93, "segregation_energy_eV": {"r2SCAN": 0.009, "PBEsol": 0.005, "RPBE": 0.006}}, "sites": [{"height_ang": -1.19, "segregation_energy_eV": {"r2SCAN": 0.069, "PBEsol": 0.066, "RPBE": 0.051}, "r2SCAN": {"without_the_guest": {"stacking": "hexagonal", "neighbours_ang": "9 Ag at 2.904, 3 Ag at 2.910", "bader_charge_e": 0.0}, "neighbours_ang": "6 Ag at 2.886, 3 Ag at 2.891, 3 Ag at 2.896", "move_off_the_site_ang": 0.0, "bader_charge_e": 1.19, "segregation_on_the_coarser_mesh_eV": 0.067}}, {"height_ang": -3.56, "segregation_energy_eV": {"r2SCAN": 0.016, "PBEsol": 0.013, "RPBE": 0.012}, "r2SCAN": {"without_the_guest": {"stacking": "cubic", "neighbours_ang": "12 Ag at 2.904", "bader_charge_e": 0.0}, "neighbours_ang": "12 Ag at 2.887", "move_off_the_site_ang": 0.0, "bader_charge_e": 1.19, "segregation_on_the_coarser_mesh_eV": 0.016}}, {"height_ang": -5.93, "segregation_energy_eV": {"r2SCAN": 0.009, "PBEsol": 0.005, "RPBE": 0.006}, "r2SCAN": {"without_the_guest": {"stacking": "cubic", "neighbours_ang": "12 Ag at 2.903", "bader_charge_e": 0.0}, "neighbours_ang": "12 Ag at 2.887", "move_off_the_site_ang": 0.0, "bader_charge_e": 1.19, "segregation_on_the_coarser_mesh_eV": 0.014}}, {"height_ang": -10.67, "segregation_energy_eV": {"r2SCAN": 0.002}, "r2SCAN": {"without_the_guest": {"stacking": "cubic", "neighbours_ang": "12 Ag at 2.903", "bader_charge_e": 0.0}, "neighbours_ang": "12 Ag at 2.887", "move_off_the_site_ang": 0.0, "bader_charge_e": 1.19, "segregation_on_the_coarser_mesh_eV": 0.001}}, {"height_ang": 13.04, "role": "the reference", "stands_at_eV": 0.0, "r2SCAN": {"without_the_guest": {"stacking": "cubic", "neighbours_ang": "12 Ag at 2.903", "bader_charge_e": 0.0}, "neighbours_ang": "12 Ag at 2.887", "move_off_the_site_ang": 0.0, "bader_charge_e": 1.19}}], "change_in_the_fault's_energy_for_each_percent_of_those_sites_mJ_per_m2": {"about": "It's an estimate for dilute guests spread at random, with no segregation. One part sums the energies on the 6 atomic planes of Ag nearest the fault, and is uncertain by about 0.7, from the reference alone. The other is from the fault's own stress, as each per cent changes the lattice by −0%, taken as alike along all axes.", "r2SCAN": 4.1, "its_parts": {"from_the_sites": 4.1, "from_the_lattice": 0.0}}, "relaxation_volume_at_the_reference_from_the_cell's_pressure_r2SCAN_ang3": 0.0, "clean_fault_r2SCAN": {"energy_mJ_per_m2": 18.7, "expansion_along_the_normal_ang": 0.02, "volume_for_each_site_ang3": 17.3}, "perfect_crystal_r2SCAN": {"space_group": "Fm-3m (225)", "unstrained_cell_to_which_the_indices_refer": {"a_ang": 4.105, "b_ang": 4.105, "c_ang": 4.105, "alpha": 90.0, "beta": 90.0, "gamma": 90.0}, "bulk_modulus_at_fixed_shape_and_sites_GPa": 103}, "structures_r2SCAN": {"about": "The atoms are those nearest the guest, in Å from it, with z along the fault's normal.", "cell_ang": [[8.708, -5.028, 0.0], [0.0, 10.055, 0.0], [0.0, 0.0, 26.087]], "at_a_height_of_-1.19_ang": ["Ta 0.000 0.000 0.000", "Ag 1.446 2.498 0.003", "Ag 2.886 0.004 0.003", "Ag -1.440 -2.502 0.003", "Ag 1.440 -2.502 0.003", "Ag -2.886 0.004 0.003", "Ag -1.446 2.498 0.003", "Ag 1.442 0.833 -2.363", "Ag 0.000 -1.665 -2.363", "Ag -1.442 0.833 -2.363", "Ag 1.440 0.831 2.372", "Ag 0.000 -1.662 2.372", "Ag -1.440 0.831 2.372", "Ag -2.903 -1.676 -2.369", "Ag 2.903 -1.676 -2.369", "Ag 0.000 3.353 -2.369", "Ag -2.902 -1.676 2.381", "Ag 2.902 -1.676 2.381", "Ag 0.000 3.351 2.381", "Ag 0.000 0.000 4.757", "Ag -4.351 -2.512 0.003", "Ag 0.000 5.024 0.003", "Ag 4.351 -2.512 0.003", "Ag -1.453 -0.839 -4.741", "Ag 0.000 1.678 -4.741", "Ag 1.453 -0.839 -4.741", "Ag 1.450 -4.193 -2.372", "Ag -2.906 3.352 -2.372", "Ag 1.449 -4.192 2.381", "Ag -2.906 3.351 2.381"], "at_the_reference": ["Ta 0.000 0.000 0.000", "Ag 1.444 0.834 -2.355", "Ag -1.444 -0.834 2.355", "Ag 1.444 -0.834 2.355", "Ag 0.000 -1.667 -2.355", "Ag 0.000 1.667 2.355", "Ag -1.444 0.834 -2.355", "Ag 1.444 2.501 0.000", "Ag 2.888 0.000 0.000", "Ag -1.444 -2.501 0.000", "Ag 1.444 -2.501 0.000", "Ag -2.888 0.000 0.000", "Ag -1.444 2.501 0.000", "Ag 2.908 1.679 2.372", "Ag -2.908 -1.679 -2.372", "Ag 0.000 -3.358 2.372", "Ag 2.908 -1.679 -2.372", "Ag -2.908 1.679 2.372", "Ag 0.000 3.358 -2.372", "Ag 1.452 0.838 4.735", "Ag -1.452 -0.838 -4.735", "Ag 0.000 -1.676 4.735", "Ag 1.452 -0.838 -4.735", "Ag -1.452 0.838 4.735", "Ag 0.000 1.676 -4.735", "Ag 0.000 -5.028 0.000", "Ag 2.903 -3.352 2.370", "Ag 1.452 -4.190 -2.370", "Ag 4.354 -2.514 0.000", "Ag -1.452 4.190 2.370"]}, "run_times": ["r²SCAN relaxation of the perfect crystal, in the DFT code (1 atoms): 11 s on 8 vCPUs (AMD EPYC).", "r²SCAN relaxation of a fault, with single points of it and of the perfect crystal, in the DFT code (11 atoms): 228 s on 16 vCPUs (AMD EPYC).", "a search of a guest's sites and forms on the learned potential PET-MAD (132 atoms): 44 s on 16 vCPUs (Intel Xeon).", "r²SCAN runs of the wide cell without a guest, in the DFT code, 2 runs (132 atoms): 91 to 190 s each on 16 vCPUs (AMD EPYC, Intel Xeon).", "r²SCAN relaxation and single point of a guest at one site, in the DFT code, 5 runs (132 atoms): 1,182 to 2,904 s each on 16 vCPUs (AMD EPYC, Intel Xeon, Intel Xeon 6975P-C, Intel Xeon Platinum 8488C).", "PBEsol search for the perfect crystal's volume, in the DFT code (1 atoms): 5 s on 8 vCPUs (AMD EPYC).", "PBEsol single points on r²SCAN's structures, in the DFT code, 4 runs (132 atoms): 329 to 1,276 s each on 16 vCPUs (AMD EPYC 9755, Intel Xeon, Intel Xeon 6975P-C).", "RPBE search for the perfect crystal's volume, in the DFT code (1 atoms): 6 s on 8 vCPUs (AMD EPYC).", "RPBE single points on r²SCAN's structures, in the DFT code, 4 runs (132 atoms): 627 to 1,091 s each on 16 vCPUs (AMD EPYC, AMD EPYC 9755, Intel Xeon)."]}